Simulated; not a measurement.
{"formula": "Ba2CrO5", "space_group": "C2/m", "property": "orbital make-up of the electronic states", "method": {"name": "r²SCAN, with Löwdin's projections of the states", "program": "our DFT code", "known_error": "In our tests on 61 crystals, our DFT code and VASP agreed within 0.05 eV on a centre and 1 point on a share nine times in ten, but another choice of orbitals often changes a share by 10 to 60% of itself, and typically moves a centre by 0.1 eV, or by 0.3 for an early metal's d and 0.7 for a metal's p."}, "notes": ["Our DFT code projects the states on free atoms' orbitals, made orthogonal by Löwdin's method, and our own script averages over energy, so counts and shares are approximate.", "A shell's centre is the mean energy of the middle 80% of its filled states, over all its element's atoms, and its marks are the means around their 10% and 90% points. Its count includes its share of the bonds, so a formally empty shell has one too.", "What a shell has below the lowest energy that is counted, as in the 2s bands of N, O and F, is left out, so its count can be short.", "Energies are from the valence-band top, and states are counted down to −12 eV, or −17 for Ba 5p. A shell may have gaps between its marks, so its centre is a mean and needn't be a level. Weight in a distant band can pull a mark far out, and the centre too.", "The shares of the highest filled and the lowest empty state are means over any states that are degenerate with them. Those within 0.3 eV can differ, since a flatter band nearby can outweigh that state.", "The rest of the states lies in shells that aren't named, such as most elements' outer s, or in no orbital, as between the atoms. Most metals' empty p shells aren't projected on, so their neighbours' counts and shares take in part of that weight.", "The empty d shell of Ba is projected on for the shares, and not for the counts.", "The d shell of Ba is wide enough to take in part of the neighbours' states, so its weight in the filled states can be too high.", "These states are calculated without spin–orbit coupling, which would split Ba 5p.", "The remaining notes are on the crystal's structure and ground state.", "The gap in r²SCAN is typically 20 to 30% too narrow, by our tests."], "structure": {"cell": {"a": 14.453, "b": 5.946, "c": 7.532, "beta": 116.21}, "sites": [["Ba", "4i", 0.0142, 0, 0.2659], ["Ba", "4i", 0.3477, 0, 0.8836], ["Cr", "4i", 0.3315, 0, 0.3524], ["O", "4g", 0, 0.2473, 0], ["O", "4i", 0.2156, 0, 0.3413], ["O", "4i", 0.4156, 0, 0.5848], ["O", "8j", 0.1552, 0.2732, 0.7614]], "relaxed_in": "r²SCAN", "starting_structure": "a calculated one from the Open Quantum Materials Database"}, "values": {"filled_shells": {"Ba 5p": {"electrons_per_atom": 5.9, "centre_eV": -11.02, "lower_mark_eV": -11.4, "upper_mark_eV": -9.7}, "Cr 3d": {"electrons_per_atom": 3.9, "centre_eV": -5.29, "lower_mark_eV": -5.6, "upper_mark_eV": -5.1}, "O 2p": {"electrons_per_atom": 4.9, "centre_eV": -3.17, "lower_mark_eV": -5.4, "upper_mark_eV": -0.6}}, "shares_within_0.3_eV_of_the_valence_band_top_percent": {"O 2p": 86, "Ba 5d": 9, "Cr 3d": 1, "the rest": 4}, "shares_within_0.3_eV_of_the_conduction_band_bottom_percent": {"Cr 3d": 54, "O 2p": 38, "Ba 5d": 3, "the rest": 5}, "shares_of_the_highest_filled_state_percent": {"O 2p": 90, "Ba 5d": 7, "the rest": 3}, "shares_of_the_lowest_empty_state_percent": {"Cr 3d": 54, "O 2p": 35, "Ba 5d": 3, "the rest": 8}}, "ground_state": {"method": "r²SCAN", "program": "our DFT code", "energy_above_hull_meV_per_atom": 8, "magnetic_order": "none"}, "notes_on_the_results": {"notes": ["The highest energy at which Ba 5p holds most of the states is −9.71 eV, and the next band begins 4.00 eV above that."]}, "run_times": {"this_property": ["Our DFT code, r²SCAN single point with density of states, 2 runs (16 atoms, 100 k-points, 800-point k-mesh for the density of states): 33 s each on 16 vCPUs (AMD EPYC).", "Of these, the runs added for the analysis of the shells (methods run: r²SCAN) used 8.8 vCPU-minutes.", "Of these, the runs added for the analysis of the band edges (methods run: r²SCAN) used 8.8 vCPU-minutes.", "A calculation may also rest on runs that weren't added for it."]}}